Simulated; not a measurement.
{"series": "SiHC(CH3)(NCH3)2* → SiC(CH3)(NCH3)2* + H*, on the clean faces of conductors", "what_changes": "the face", "about": "These values are gathered from the members' own records, and the series may have further members that aren't given here. A pair of members is compared in the methods that have both. The methods disagree on it if two put it in opposite orders, each by more than any stated margin, and it's otherwise too close to tell if one is within that margin. Signs are counted likewise. A percentage is null where the mean size is within the margin. Agreement between methods doesn't show that they're right.", "quantities": [{"quantity": "the reaction's energy, in eV", "methods_and_checks": ["Plane-wave PAW DFT. rev-vdW-DF2 made the structures and vibrations, from starts that learned potentials proposed, and r²SCAN+rVV10, optB88-vdW and RPBE are single points on those structures. optB88-vdW is close kin to rev-vdW-DF2, so their agreement shows little, and RPBE has no dispersion, so it binds large fragments too weakly. A star marks what is adsorbed. Each fragment is alone in its cell on a clean face, where a film that grows is crowded and rough. Energies are electronic, with no zero-point energy unless they say so. Against 9 binding energies of H, O and small molecules on Ru, Rh and Ir, derived from measurements, the mean absolute error was 0.33 eV (29% of the mean size) in rev-vdW-DF2, 0.49 (43%) in r²SCAN+rVV10, 0.33 (29%) in optB88-vdW and 0.29 (25%) in RPBE. In rev-vdW-DF2, all of them were too strong. RPBE's error is mostly that of NH₃ and two alkanes, which it binds too weakly or not at all. In rev-vdW-DF2, 7 differences between them of over 0.2 eV (0.61 on average) were 25% off, and 100% had the right sign. So rev-vdW-DF2 missed our pass mark (0.2 eV and 25%, with differences under 50% off and 85% right in sign). Trends between faces are barely tested. No measured case had a halogen, a precursor or a large ligand, or was on Mo or a compound."], "members": [{"member": "Co(0001)", "note": "SiHC(CH3)(NCH3)2* changes the cell's moment by -2.0 μB in rev-vdW-DF2, but by -0.0 in r²SCAN+rVV10, so their magnetic states may differ.", "rev-vdW-DF2": -0.87, "r²SCAN+rVV10": -0.92, "optB88-vdW": -0.81, "RPBE": -0.78}, {"member": "Ni(111)", "rev-vdW-DF2": -0.12, "r²SCAN+rVV10": 0.11, "optB88-vdW": -0.1, "RPBE": -0.12}, {"member": "NiSi(010)", "note": "SiC(CH3)(NCH3)2* moves an atom of the slab by 1.15 Å, so it doesn't simply lie on the face as that was cut. ", "rev-vdW-DF2": -0.02, "r²SCAN+rVV10": -0.15, "optB88-vdW": 0.02, "RPBE": -0.06}], "agreement": {"margin": 0.05, "all methods but RPBE": {"on_each_member's_sign": {"agree": 1, "disagree": 1, "too_close_to_tell": 1}, "on_each_pair's_order": {"agree": 2, "disagree": 1}}, "all methods": {"on_each_member's_sign": {"agree": 1, "disagree": 1, "too_close_to_tell": 1}, "on_each_pair's_order": {"agree": 2, "disagree": 1}}, "r²SCAN+rVV10 against rev-vdW-DF2": {"on_each_member's_sign": {"agree": 1, "disagree": 1, "too_close_to_tell": 1}, "on_each_pair's_order": {"agree": 2, "disagree": 1}, "mean_difference": 0.0167, "mean_absolute_difference_as_percent_of_the_mean_size": 40.6, "mean_absolute_difference_in_changes_between_members_as_percent_of_their_mean_size": 42.4}, "optB88-vdW against rev-vdW-DF2": {"on_each_member's_sign": {"agree": 2, "disagree": 0, "too_close_to_tell": 1}, "on_each_pair's_order": {"agree": 3, "disagree": 0}, "mean_difference": 0.04, "mean_absolute_difference_as_percent_of_the_mean_size": 11.9, "mean_absolute_difference_in_changes_between_members_as_percent_of_their_mean_size": 4.7}, "RPBE against rev-vdW-DF2": {"on_each_member's_sign": {"agree": 2, "disagree": 0, "too_close_to_tell": 1}, "on_each_pair's_order": {"agree": 3, "disagree": 0}, "mean_difference": 0.0167, "mean_absolute_difference_as_percent_of_the_mean_size": 12.9, "mean_absolute_difference_in_changes_between_members_as_percent_of_their_mean_size": 15.3}}}, {"quantity": "the barrier, as the rise from the reactants to the highest of them, the top and the products, in eV", "methods_and_checks": ["Plane-wave PAW DFT. rev-vdW-DF2 made the structures and vibrations, from starts that learned potentials proposed, and r²SCAN+rVV10, optB88-vdW and RPBE are single points on those structures. optB88-vdW is close kin to rev-vdW-DF2, so their agreement shows little, and RPBE has no dispersion, so it binds large fragments too weakly. A star marks what is adsorbed. Each fragment is alone in its cell on a clean face, where a film that grows is crowded and rough. Energies are electronic, with no zero-point energy unless they say so. Against 15 barriers of small molecules on Ru, Rh, Ir and NiAl, derived from measurements (three are those of functionals that match molecular beams, one of them RPBE), the mean absolute error was 0.41 eV (46% of the mean size) in rev-vdW-DF2, 0.50 (55%) in r²SCAN+rVV10, 0.35 (39%) in optB88-vdW and 0.16 (18%) in RPBE. On average rev-vdW-DF2 put the 7 from the gas 0.56 eV (77%) too low, the 5 splittings on the surface 0.29 eV (31%) too low and the 3 recombinations 0.28 eV (22%) too high. In rev-vdW-DF2, 29 differences between them of over 0.2 eV (0.87 on average) were 58% off, and 86% had the right sign. So rev-vdW-DF2 missed our pass mark (0.2 eV and 25%, with differences under 50% off and 85% right in sign). RPBE met it. Trends between faces are barely tested. No measured case had a halogen, a precursor or a large ligand, or was on Mo or a silicide."], "members": [{"member": "Co(0001)", "note": "SiHC(CH3)(NCH3)2* changes the cell's moment by -2.0 μB in rev-vdW-DF2, but by -0.0 in r²SCAN+rVV10, so their magnetic states may differ. The top changes the cell's moment by -2.4 μB in rev-vdW-DF2, but by -0.2 in r²SCAN+rVV10, so their magnetic states may differ.", "rev-vdW-DF2": 0.06, "r²SCAN+rVV10": 0.11, "optB88-vdW": 0.08, "RPBE": 0.09}, {"member": "Ni(111)", "note": "The saddle's mode hardly changes the reacting Si–H distance, so it's mainly another motion, such as a turn, a slide or an approach to the slab. Further bonds part past its top.", "rev-vdW-DF2": 0.09, "r²SCAN+rVV10": 0.11, "optB88-vdW": 0.09, "RPBE": 0.11}, {"member": "NiSi(010)", "note": "SiC(CH3)(NCH3)2* moves an atom of the slab by 1.15 Å, so it doesn't simply lie on the face as that was cut. The top moves an atom of the slab by 1.22 Å, so it doesn't simply lie on the face as that was cut.", "rev-vdW-DF2": 0.48, "r²SCAN+rVV10": 0.44, "optB88-vdW": 0.56, "RPBE": 0.45}], "agreement": {"margin": 0.05, "all methods but RPBE": {"on_each_member's_sign": {"agree": 3, "disagree": 0}, "on_each_pair's_order": {"agree": 2, "disagree": 0, "too_close_to_tell": 1}}, "all methods": {"on_each_member's_sign": {"agree": 3, "disagree": 0}, "on_each_pair's_order": {"agree": 2, "disagree": 0, "too_close_to_tell": 1}}, "r²SCAN+rVV10 against rev-vdW-DF2": {"on_each_member's_sign": {"agree": 3, "disagree": 0}, "on_each_pair's_order": {"agree": 2, "disagree": 0, "too_close_to_tell": 1}, "mean_difference": 0.01, "mean_absolute_difference_as_percent_of_the_mean_size": 17.5, "mean_absolute_difference_in_changes_between_members_as_percent_of_their_mean_size": 21.4}, "optB88-vdW against rev-vdW-DF2": {"on_each_member's_sign": {"agree": 3, "disagree": 0}, "on_each_pair's_order": {"agree": 2, "disagree": 0, "too_close_to_tell": 1}, "mean_difference": 0.0333, "mean_absolute_difference_as_percent_of_the_mean_size": 15.9, "mean_absolute_difference_in_changes_between_members_as_percent_of_their_mean_size": 19.0}, "RPBE against rev-vdW-DF2": {"on_each_member's_sign": {"agree": 3, "disagree": 0}, "on_each_pair's_order": {"agree": 2, "disagree": 0, "too_close_to_tell": 1}, "mean_difference": 0.00667, "mean_absolute_difference_as_percent_of_the_mean_size": 12.7, "mean_absolute_difference_in_changes_between_members_as_percent_of_their_mean_size": 14.3}}}]}